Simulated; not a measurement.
{"material": "amorphous Si₀.₈Ga₀.₂O₁.₉ on monolayer WS₂", "family": "amorphous insulators on monolayer channels", "design": {"channel": "WS2", "host": "Si", "guest": "Ga", "share": 0.2, "nitrogen": 0}, "what": "one periodic stack of amorphous Si₀.₈Ga₀.₂O₁.₉ and monolayer WS₂, with two interfaces", "formula": "Ga8W12H8O80S24Si32", "method": "A stack is periodic, with one perfect trigonal prismatic sheet of 12 formula units between the two faces of a film of the insulator. The film was melted and quenched alone by the learned potential PET-MAD, with every mass set to 25 u, and four hydrogens on each face, which extra anions balance (two H₂O in an oxide). Restraints kept it within 21 Å, the anions apart, and each hydrogen on an anion near its face. That potential, with D3's dispersion, laid the sheet on the film and set the stack's height. Then r²SCAN+rVV10 relaxed its atoms for up to about eight steps at Γ, and r²SCAN at one other k-point lined up the sheet and the film's middle by the potentials at their atoms. The insulator's edges are medians over 6 cells of the glass alone, which PET-MAD quenched and r²SCAN relaxed. They are from PBE0 with 1/ε∞ of exact exchange, in one snapshot of PET-MAD's zero-point and 300 K vibrations. The sheet is cut from the 2H crystal, as r²SCAN+rVV10 relaxes that. Its edges are the free sheet's in HSE06, each moved as spin–orbit coupling moves r²SCAN's. The code is our DFT code, but for the crystal, the spin–orbit shifts and the glass's ε∞, which are VASP's.", "check_against_measurements": {"summary": "This method failed its check, against 20 barriers for holes by photoemission on MoS₂ and WS₂ of one or more layers. A change of insulator was 1.31 eV off (root mean square), where 0.5 was allowed and predicting no change gives 1.28. The values were 1.0 eV off, and the worst, one each of TiO₂ and ZnO, 2.5 eV. Three changes of channel on silica were 0.95 eV off, against 0.57. Six conduction edges by internal photoemission were from 0.4 eV too low to 1.4 eV too high. These figures are from before hydrogen was tethered to the anions in the melt. The channel's gap, which the barrier for electrons subtracts, is unchecked, as are the density, the permittivity and the bonds.", "properties": {}}, "caveats": ["The barriers rest on the dipoles of the film's faces, which the potential and the assumed amount of hydrogen set, and the standard errors leave that out. The potential feels no long-range field, and nothing keeps a film unpolarised. So a stack's barriers are for the film's middle, between faces whose own can differ by 2 eV. An insulator that is grown on a sheet may meet it quite differently, and its screening of the sheet's gap isn't included.", "A stack has a gap if r²SCAN gives it over 0.3 eV at its one k-point. The others are averaged in, and the mean is unsound if they are the majority.", "By our own rule, a cell is partly crystallised if its cations' strongest Bragg peak is over half a perfect crystal's. Glassy ones have 0.15 to 0.4 of it, and some lie between.", "The hybrid's gaps of these glasses can miss those of real films by about 2 eV either way. Silica's is 9.9 eV against a measured 8.9 (Afanas'ev and Stesmans, 2000).", "The quick quench leaves defects in some films, such as molecules of water, or silicon with under four anions."], "against_photoemission": "This very pair wasn't compared. In the check's SiO₂ on monolayer WS₂, the barrier for holes is 0.97 eV above one group's measured value. In the check's SiO₂ on multilayer WS₂, the insulator's conduction edge over the channel's valence edge is 0.59 eV above one group's measured value, and the barrier for holes is 0.85 eV above one group's measured value. This design may miss by another amount.", "this_stack": {"electron_barrier_ev": 2.602, "hole_barrier_ev": 3.525, "r2scan_gap_at_one_k_point_ev": 2.399}, "mean_of_all_stacks": {"electron_barrier_ev": 1.771, "hole_barrier_ev": 4.358, "percent_with_a_gap": 93.75}, "partly_crystallised": false, "strongest_bragg_peak_of_the_cations": 0.221, "closest_pair_across_without_hydrogen": {"atoms": "S–Ga", "angstrom": 2.44}, "hydrogens_on_no_anion": 0, "oxygens_with_two_or_more_hydrogens": 2, "silicons_with_under_four_anions": 0, "quench_ps": 13.8, "structure_from_learned_potential": {"lattice_angstrom": [[10.97, 0.0, 0.0], [-5.485, 9.5, 0.0], [0.0, 0.0, 26.313]], "sites_fractional": [["W", 0.1448, 0.6399, 0.0634], ["S", 0.813, 0.3087, 0.0012], ["S", 0.8091, 0.3039, 0.1201], ["W", 0.3126, 0.9724, 0.0609], ["S", 0.979, 0.6388, 0.0039], ["S", 0.977, 0.6397, 0.122], ["W", 0.1455, 0.1406, 0.0617], ["S", 0.8127, 0.8055, 0.0025], ["S", 0.8128, 0.8075, 0.1213], ["W", 0.3121, 0.4721, 0.0632], ["S", 0.979, 0.1398, 0.0018], ["S", 0.9778, 0.1393, 0.1207], ["W", 0.4783, 0.8063, 0.0626], ["S", 0.1463, 0.4744, 0.0034], ["S", 0.1395, 0.4667, 0.1212], ["W", 0.4792, 0.3066, 0.0608], ["S", 0.1452, 0.974, 0.0026], ["S", 0.1472, 0.9743, 0.1207], ["W", 0.6459, 0.6397, 0.0623], ["S", 0.3118, 0.3079, 0.0025], ["S", 0.3134, 0.3051, 0.1213], ["W", 0.8118, 0.9727, 0.0613], ["S", 0.4784, 0.6394, 0.0042], ["S", 0.479, 0.6399, 0.122], ["W", 0.6459, 0.1392, 0.0597], ["S", 0.3114, 0.8037, 0.0033], ["S", 0.3122, 0.8082, 0.1218], ["W", 0.8113, 0.4725, 0.062], ["S", 0.4778, 0.1396, 0.0007], ["S", 0.4807, 0.139, 0.1184], ["W", 0.9787, 0.8064, 0.062], ["S", 0.6463, 0.4744, 0.0022], ["S", 0.6441, 0.4716, 0.1211], ["W", 0.9759, 0.304, 0.0611], ["S", 0.6443, 0.9702, 0.0016], ["S", 0.6463, 0.9751, 0.1206], ["O", 0.1951, 0.6677, 0.3982], ["O", 0.7177, 0.677, 0.8796], ["O", 0.4427, 0.1823, 0.2205], ["O", 0.4986, 0.173, 0.7871], ["O", 0.9579, 0.1289, 0.6729], ["O", 0.2315, 0.9344, 0.5992], ["O", 0.3931, 0.5239, 0.8942], ["O", 0.9674, 0.9086, 0.6039], ["O", 0.771, 0.3237, 0.787], ["Si", 0.6843, 0.8071, 0.7093], ["Ga", 0.2407, 0.0696, 0.3251], ["O", 0.8924, 0.825, 0.4184], ["Si", 0.6553, 0.7697, 0.5027], ["O", 0.3428, 0.7806, 0.5717], ["Si", 0.0835, 0.2574, 0.4717], ["O", 0.0617, 0.8224, 0.6772], ["O", 0.9945, 0.6888, 0.5893], ["O", 0.9587, 0.2355, 0.3217], ["Si", 0.2907, 0.6161, 0.283], ["Ga", 0.448, 0.2917, 0.5805], ["O", 0.7889, 0.2218, 0.6271], ["Si", 0.1224, 0.2883, 0.3052], ["O", 0.2085, 0.6969, 0.3028], ["O", 0.7148, 0.8443, 0.6499], ["O", 0.1585, 0.3957, 0.4324], ["Si", 0.3652, 0.018, 0.792], ["O", 0.5732, 0.2762, 0.6185], ["O", 0.7548, 0.5158, 0.4212], ["Si", 0.8205, 0.4187, 0.2667], ["Si", 0.1557, 0.593, 0.782], ["O", 0.7194, 0.7794, 0.5583], ["O", 0.4322, 0.1666, 0.3199], ["Si", 0.4641, 0.7895, 0.782], ["O", 0.6152, 0.3962, 0.7304], ["O", 0.0495, 0.0557, 0.8832], ["Ga", 0.0932, 0.412, 0.2151], ["Ga", 0.5438, 0.6254, 0.852], ["O", 0.1739, 0.1911, 0.3331], ["Si", 0.2135, 0.3567, 0.5759], ["O", 0.776, 0.5942, 0.7917], ["O", 0.9455, 0.4722, 0.536], ["O", 0.7231, 0.2951, 0.4784], ["O", 0.6812, 0.2605, 0.2711], ["Si", 0.1878, 0.8262, 0.7099], ["O", 0.0682, 0.1297, 0.7674], ["O", 0.4209, 0.8842, 0.3575], ["Ga", 0.0751, 0.194, 0.831], ["O", 0.2977, 0.8159, 0.6706], ["O", 0.511, 0.0159, 0.6188], ["O", 0.949, 0.2526, 0.8433], ["O", 0.7602, 0.2222, 0.3801], ["O", 0.5063, 0.4974, 0.7998], ["Si", 0.8835, 0.9674, 0.4323], ["O", 0.9331, 0.688, 0.491], ["Si", 0.5145, 0.9031, 0.3066], ["O", 0.1848, 0.8971, 0.3541], ["Si", 0.8864, 0.3608, 0.4899], ["Si", 0.341, 0.6616, 0.5353], ["Si", 0.6307, 0.2656, 0.7509], ["Si", 0.9143, 0.1836, 0.622], ["O", 0.4594, 0.3022, 0.5127], ["O", 0.2871, 0.0323, 0.8413], ["Si", 0.3499, 0.8884, 0.6147], ["O", 0.873, 0.4829, 0.3229], ["O", 0.3182, 0.6363, 0.7748], ["O", 0.9717, 0.4651, 0.4386], ["O", 0.1153, 0.2703, 0.2426], ["Si", 0.2481, 0.792, 0.3544], ["O", 0.9338, 0.4103, 0.2301], ["O", 0.6467, 0.6464, 0.7177], ["Ga", 0.8216, 0.4092, 0.3854], ["O", 0.4175, 0.904, 0.7959], ["O", 0.7321, 0.5118, 0.5487], ["O", 0.7689, 0.5173, 0.2367], ["Si", 0.9002, 0.5928, 0.5432], ["Si", 0.0643, 0.8416, 0.6161], ["O", 0.0619, 0.3134, 0.6017], ["Si", 0.8135, 0.8951, 0.6], ["O", 0.0349, 0.1004, 0.4506], ["O", 0.4775, 0.9898, 0.2641], ["Ga", 0.1316, 0.9429, 0.8767], ["O", 0.5544, 0.7833, 0.8285], ["O", 0.6706, 0.6499, 0.471], ["O", 0.3059, 0.5271, 0.5701], ["O", 0.2211, 0.6136, 0.4913], ["O", 0.9926, 0.7794, 0.8393], ["Si", 0.0491, 0.6785, 0.8734], ["O", 0.1772, 0.037, 0.2513], ["O", 0.1371, 0.8012, 0.9142], ["Si", 0.8238, 0.6473, 0.8483], ["Si", 0.8097, 0.1269, 0.3497], ["O", 0.1203, 0.6921, 0.7473], ["O", 0.8488, 0.1611, 0.7526], ["Ga", 0.6381, 0.3962, 0.4948], ["O", 0.1345, 0.6225, 0.8419], ["O", 0.305, 0.3039, 0.6074], ["O", 0.2565, 0.5763, 0.2237], ["O", 0.2266, 0.4626, 0.3139], ["O", 0.884, 0.5598, 0.8823], ["O", 0.4921, 0.726, 0.5065], ["O", 0.9387, 0.2491, 0.492], ["O", 0.829, 0.9144, 0.7386], ["O", 0.1857, 0.289, 0.5192], ["O", 0.0459, 0.4311, 0.7689], ["O", 0.2633, 0.313, 0.8452], ["O", 0.8417, 0.0241, 0.384], ["Si", 0.9313, 0.083, 0.7321], ["O", 0.5545, 0.826, 0.7294], ["Si", 0.6299, 0.5317, 0.7593], ["O", 0.6218, 0.1723, 0.7023], ["Si", 0.514, 0.1526, 0.2716], ["O", 0.8486, 0.0507, 0.5831], ["Si", 0.9014, 0.294, 0.7901], ["Si", 0.1489, 0.5413, 0.4379], ["O", 0.4597, 0.7389, 0.2885], ["O", 0.6817, 0.0053, 0.315], ["O", 0.2633, 0.9711, 0.7423], ["O", 0.7572, 0.9177, 0.4741], ["Si", 0.6242, 0.1729, 0.6405], ["Si", 0.82, 0.6733, 0.4476], ["H", 0.1371, 0.0977, 0.2447], ["H", 0.7533, 0.5777, 0.2589], ["H", 0.2665, 0.0825, 0.2317], ["H", 0.4803, 0.2802, 0.2124], ["H", 0.3088, 0.3989, 0.8722], ["H", 0.3329, 0.3488, 0.8174], ["H", 0.9589, 0.0125, 0.8999], ["H", 0.4096, 0.5382, 0.9302]]}, "structure_after_r2scan": {"lattice_angstrom": [[10.97, 0.0, 0.0], [-5.485, 9.5, 0.0], [0.0, 0.0, 26.313]], "sites_fractional": [["W", 0.123, 0.5876, 0.0647], ["S", 0.7896, 0.2527, 0.004], ["S", 0.7854, 0.2499, 0.1236], ["W", 0.2891, 0.9185, 0.0632], ["S", 0.9568, 0.5862, 0.0048], ["S", 0.9558, 0.5863, 0.1241], ["W", 0.1224, 0.0872, 0.0651], ["S", 0.7894, 0.7521, 0.0049], ["S", 0.7898, 0.7521, 0.1245], ["W", 0.2906, 0.4183, 0.0652], ["S", 0.9548, 0.0849, 0.0051], ["S", 0.9543, 0.0847, 0.1246], ["W", 0.4551, 0.7523, 0.0648], ["S", 0.1227, 0.4187, 0.0058], ["S", 0.1208, 0.4168, 0.1233], ["W", 0.4558, 0.2514, 0.0638], ["S", 0.1215, 0.9223, 0.0054], ["S", 0.1237, 0.9194, 0.1239], ["W", 0.6238, 0.5857, 0.0648], ["S", 0.2888, 0.2527, 0.0048], ["S", 0.291, 0.2519, 0.1245], ["W", 0.7887, 0.918, 0.0647], ["S", 0.4566, 0.5854, 0.0063], ["S", 0.4574, 0.5865, 0.1247], ["W", 0.6221, 0.0849, 0.0631], ["S", 0.2891, 0.7512, 0.0043], ["S", 0.2896, 0.7548, 0.1241], ["W", 0.7898, 0.4188, 0.0642], ["S", 0.4553, 0.0853, 0.0034], ["S", 0.4556, 0.0833, 0.1223], ["W", 0.9558, 0.7524, 0.0644], ["S", 0.6232, 0.4195, 0.0045], ["S", 0.6226, 0.4176, 0.1237], ["W", 0.9527, 0.2501, 0.0645], ["S", 0.6222, 0.9169, 0.0044], ["S", 0.6219, 0.9196, 0.124], ["O", 0.2136, 0.6872, 0.3984], ["O", 0.7151, 0.6804, 0.8774], ["O", 0.4582, 0.2091, 0.2187], ["O", 0.5021, 0.1832, 0.7903], ["O", 0.9543, 0.1357, 0.6741], ["O", 0.2567, 0.9709, 0.5999], ["O", 0.3882, 0.5388, 0.8896], ["O", 0.9861, 0.9374, 0.6002], ["O", 0.7752, 0.3344, 0.7869], ["Si", 0.6864, 0.8126, 0.7056], ["Ga", 0.2555, 0.0902, 0.3277], ["O", 0.9028, 0.853, 0.42], ["Si", 0.6595, 0.7692, 0.5012], ["O", 0.3563, 0.8007, 0.5694], ["Si", 0.0682, 0.274, 0.4746], ["O", 0.073, 0.8474, 0.6746], ["O", 0.0363, 0.7298, 0.584], ["O", 0.9744, 0.2557, 0.3219], ["Si", 0.3019, 0.6348, 0.2822], ["Ga", 0.4331, 0.299, 0.5905], ["O", 0.7888, 0.2371, 0.6309], ["Si", 0.1396, 0.308, 0.3082], ["O", 0.2218, 0.7173, 0.3025], ["O", 0.7267, 0.8504, 0.6466], ["O", 0.1542, 0.4076, 0.4341], ["Si", 0.3702, 0.0256, 0.7915], ["O", 0.5658, 0.2811, 0.622], ["O", 0.8053, 0.5778, 0.3996], ["Si", 0.8385, 0.4306, 0.2601], ["Si", 0.1569, 0.6025, 0.7778], ["O", 0.7435, 0.8028, 0.5536], ["O", 0.4446, 0.1859, 0.3187], ["Si", 0.4681, 0.7977, 0.7766], ["O", 0.6138, 0.4003, 0.7296], ["O", 0.0513, 0.0593, 0.8819], ["Ga", 0.1052, 0.4157, 0.216], ["Ga", 0.5434, 0.633, 0.8486], ["O", 0.1914, 0.2132, 0.3377], ["Si", 0.2034, 0.3703, 0.5802], ["O", 0.775, 0.603, 0.7888], ["O", 0.9571, 0.4966, 0.5356], ["O", 0.7282, 0.3645, 0.4775], ["O", 0.6927, 0.2817, 0.2702], ["Si", 0.1934, 0.8411, 0.7078], ["O", 0.0663, 0.1318, 0.7679], ["O", 0.4354, 0.9048, 0.356], ["Ga", 0.0777, 0.2014, 0.8308], ["O", 0.3005, 0.827, 0.668], ["O", 0.5234, 0.0265, 0.6198], ["O", 0.96, 0.2704, 0.8426], ["O", 0.7785, 0.2558, 0.3786], ["O", 0.5044, 0.5024, 0.7974], ["Si", 0.878, 0.9843, 0.4329], ["O", 0.9423, 0.701, 0.4882], ["Si", 0.5267, 0.926, 0.3043], ["O", 0.199, 0.916, 0.3556], ["Si", 0.8852, 0.3955, 0.487], ["Si", 0.3455, 0.6704, 0.5371], ["Si", 0.6318, 0.2734, 0.7527], ["Si", 0.9119, 0.1972, 0.6249], ["O", 0.4658, 0.3548, 0.5261], ["O", 0.2871, 0.0283, 0.8411], ["Si", 0.3613, 0.9052, 0.6135], ["O", 0.9113, 0.5011, 0.3133], ["O", 0.3197, 0.6461, 0.7705], ["O", 0.9819, 0.4946, 0.437], ["O", 0.1364, 0.2833, 0.246], ["Si", 0.2628, 0.8113, 0.3544], ["O", 0.9365, 0.4007, 0.222], ["O", 0.644, 0.6505, 0.7144], ["Ga", 0.848, 0.4459, 0.3769], ["O", 0.4255, 0.9139, 0.7923], ["O", 0.7628, 0.557, 0.5616], ["O", 0.7936, 0.534, 0.2296], ["Si", 0.9234, 0.6244, 0.5439], ["Si", 0.0867, 0.8753, 0.6139], ["O", 0.0556, 0.3338, 0.6069], ["Si", 0.8277, 0.9148, 0.5976], ["O", 0.0204, 0.1145, 0.4573], ["O", 0.4871, 0.0111, 0.2618], ["Ga", 0.1298, 0.9433, 0.8753], ["O", 0.5624, 0.7909, 0.8216], ["O", 0.6848, 0.6465, 0.4719], ["O", 0.3011, 0.5403, 0.5755], ["O", 0.2307, 0.6289, 0.4919], ["O", 0.9906, 0.7839, 0.8374], ["Si", 0.0458, 0.6799, 0.8705], ["O", 0.1751, 0.0487, 0.2559], ["O", 0.1321, 0.7984, 0.9126], ["Si", 0.8213, 0.6518, 0.8458], ["Si", 0.8212, 0.1536, 0.3488], ["O", 0.1221, 0.704, 0.744], ["O", 0.8478, 0.165, 0.755], ["Ga", 0.6454, 0.452, 0.5108], ["O", 0.1338, 0.6291, 0.8377], ["O", 0.2834, 0.3052, 0.6125], ["O", 0.2603, 0.5872, 0.2238], ["O", 0.2419, 0.4836, 0.3147], ["O", 0.8804, 0.5607, 0.878], ["O", 0.495, 0.7116, 0.5099], ["O", 0.9203, 0.2698, 0.4889], ["O", 0.8266, 0.9179, 0.7376], ["O", 0.1673, 0.3056, 0.5233], ["O", 0.0465, 0.44, 0.7647], ["O", 0.2665, 0.318, 0.845], ["O", 0.8457, 0.0482, 0.3845], ["Si", 0.9289, 0.0869, 0.7331], ["O", 0.5553, 0.833, 0.7231], ["Si", 0.6282, 0.5378, 0.7568], ["O", 0.6173, 0.1746, 0.7051], ["Si", 0.5251, 0.1751, 0.2694], ["O", 0.8514, 0.0687, 0.5838], ["Si", 0.906, 0.3048, 0.7894], ["Si", 0.1568, 0.5598, 0.4383], ["O", 0.471, 0.7613, 0.2857], ["O", 0.6937, 0.0329, 0.3132], ["O", 0.2723, 0.9847, 0.7408], ["O", 0.7358, 0.912, 0.4679], ["Si", 0.624, 0.1826, 0.6436], ["Si", 0.8412, 0.6946, 0.4416], ["H", 0.1579, 0.1261, 0.2464], ["H", 0.81, 0.6148, 0.2491], ["H", 0.2452, 0.0557, 0.2317], ["H", 0.4959, 0.3083, 0.213], ["H", 0.3106, 0.4113, 0.8695], ["H", 0.3353, 0.3495, 0.817], ["H", 0.962, 0.0179, 0.8997], ["H", 0.4062, 0.5454, 0.9257]]}, "definitions": "The barrier for holes is the channel's valence edge less the insulator's, and that for electrons is the insulator's conduction edge less the channel's. By our own rule, the glass's valence edge passes over one filled level for every 20 anions, which in oxides usually puts it 0.2 to 0.7 eV under the highest, and with nitrogen can put it further. Its conduction edge passes over up to as many empty levels that are spread over fewer than ten atoms.", "run_times": ["r²SCAN and HSE06 on the channel in our DFT code, 2 runs (3 to 12 atoms): 22 to 28 s each on 16 vCPUs (AMD EPYC, Intel Xeon).", "melt, quench and vibrations of the glass with PET-MAD, 6 runs (116 atoms): 928 to 2,333 s each on 4 vCPUs (AMD EPYC, Intel Xeon).", "r²SCAN relaxation of the glass in our DFT code, 6 runs (116 atoms): 116 to 770 s each on 16 vCPUs (AMD EPYC, Intel Xeon).", "levels of the glass in our DFT code, once with HSE06 and twice with dielectric-dependent PBE0, 6 runs (116 atoms): 387 to 1,150 s each on 16 vCPUs (AMD EPYC, Intel Xeon).", "melt and quench of the film with PET-MAD, 16 runs (128 atoms): 1,965 to 2,548 s each on 4 vCPUs (AMD EPYC).", "relaxation of the sheet on the film with PET-MAD and D3, 16 runs (164 atoms): 379 to 715 s each on 4 vCPUs (AMD EPYC).", "r²SCAN+rVV10 relaxation of the stack in our DFT code, 16 runs (164 atoms): 47 to 336 s each on 16 vCPUs (AMD EPYC, Intel Xeon)."]}